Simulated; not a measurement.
{"formula": "Mn9(PO4)8", "space_group": "P-1", "property": "refractive index and optical absorption", "method": {"name": "r²SCAN+U by independent particles, moved to HSE06's gap, without excitons, local fields, phonons or spin–orbit coupling", "program": "dft", "known_error": "We have no test on magnets, and in our tests on 54 other crystals with direct gaps over 1.2 eV, it missed the refractive index measured below the gap by 3% on average."}, "notes": ["Those differ slightly, which adds to the error of any difference between the runs, and can by itself fail a check.", "In a magnet one shift for all transitions is crude, and those within an ion's own shell, which colour many such crystals, are missing.", "HSE06 can hold up moments and open a false gap in a compound that is really a metal, as many with one d electron or a mixed valence are.", "The onsets share the error of HSE06's gap. In our tests on 44 magnetic insulators of 3d metals, HSE06 missed the measured gap, mostly an edge of absorption, by 0.7 eV on average, and was usually too wide.", "Coordinates of k are in the reciprocal axes of the conventional cell.", "The remaining notes are on the crystal's structure and ground state.", "In our tests on oxides of divalent Mn or Ni, the gap in r²SCAN with a U was mostly too narrow, by up to 1.8 eV.", "r²SCAN+U can choose the wrong magnetic order, or give one to a crystal that really has none."], "caution": "Some of these results are doubtful; see the notes after them.", "values": {"refractive_index_at_long_wavelengths": 2.38, "electronic_permittivity": 5.66, "refractive_index_at_589_nm": 1.8, "refractive_index_at_589_nm_by_polarisation": {"at 36° from a": 1.74, "at 24° from b": 1.8, "at 30° from c": 1.86}, "birefringence_at_long_wavelengths": 1.216, "birefringence_at_589_nm": 0.114, "abbe_number": null, "onset_of_direct_absorption_at_1_per_μm_eV": 0.55, "onset_above_band_gap_eV": 0.03, "onset_of_direct_absorption_at_10_per_μm_eV": 0.55, "direct_absorption_at_589_nm_per_μm": 1.4, "efficiency_of_an_ideal_solar_cell_0.5_μm_thick_by_direct_absorption_percent": 7.6}, "structure": {"cell": {"a": 8.824, "b": 8.953, "c": 9.241, "alpha": 112.61, "beta": 99.83, "gamma": 102.33}, "sites": [["Mn", "1a", 0, 0, 0], ["Mn", "1e", 0.5, 0.5, 0], ["Mn", "1f", 0.5, 0, 0.5], ["Mn", "2i", 0.1682, 0.8011, 0.5371], ["Mn", "2i", 0.2185, 0.3755, 0.4391], ["Mn", "2i", 0.2797, 0.8185, 0.0455], ["P", "2i", 0.1008, 0.5537, 0.7042], ["P", "2i", 0.1536, 0.9623, 0.2761], ["P", "2i", 0.3477, 0.1191, 0.8924], ["P", "2i", 0.4494, 0.6165, 0.3475], ["O", "2i", 0.0651, 0.364, 0.5787], ["O", "2i", 0.0588, 0.4074, 0.2927], ["O", "2i", 0.0751, 0.8225, 0.0942], ["O", "2i", 0.1064, 0.1169, 0.2767], ["O", "2i", 0.108, 0.9149, 0.4045], ["O", "2i", 0.1932, 0.5895, 0.8751], ["O", "2i", 0.211, 0.651, 0.6358], ["O", "2i", 0.2306, 0.0143, 0.9505], ["O", "2i", 0.3257, 0.2956, 0.9324], ["O", "2i", 0.3258, 0.0196, 0.708], ["O", "2i", 0.3357, 0.9784, 0.2815], ["O", "2i", 0.3663, 0.3275, 0.5765], ["O", "2i", 0.3732, 0.4436, 0.3416], ["O", "2i", 0.3764, 0.753, 0.442], ["O", "2i", 0.4203, 0.6098, 0.1753], ["O", "2i", 0.4788, 0.8469, 1.0087]], "relaxed_in": "r²SCAN+U (U = 1.7 eV on Mn)", "starting_structure": "a calculated one from the Materials Project"}, "ground_state": {"method": "r²SCAN+U", "program": "dft", "energy_above_hull_meV_per_atom": 62, "magnetic_order": "ferrimagnetic", "kind_of_order_is_decided_in_this_method": false}, "notes_on_the_results": {"notes": ["Every transition is moved up by 0.19 eV, which makes the least direct gap 0.55 eV, as in HSE06. The band gap in HSE06 is 0.52 eV, and without phonons nothing is absorbed between the two.", "The transition across r²SCAN+U's least direct gap, at the zone-boundary point k = (0.5, 0, 0), is weak: its Kane energy 2|p|²/m is 0.07 eV, as a mean over polarisations. No transition at that point up to 3.0 eV higher has a mean Kane energy of 1 eV. But absorption is strong just above that gap, so the transition across the least direct gap doesn't describe the edge.", "Some polarisation reaches 1 per μm at 0.55 eV, and each has done so by 1.64 eV. But they don't all reach it at once until 2.38 eV.", "Up to 8 eV, the mean ε₂, smoothed by 0.1 eV, has peaks of 0.74 at 1.3 eV, 1.1 at 1.8 eV, 1.4 at 3.3 eV and 1.6 at 6.7 eV.", "Light of 589 nm lies above the direct gap, so the index there is the real part of a complex one, which we haven't tested and which can change fast with the wavelength. The mean index rises by 0.1689 from 656 to 486 nm, for an Abbe number of 4.8, which doesn't count, since the crystal absorbs at or near those wavelengths.", "Sunlight (AM1.5G) offers 66.3 mA/cm² above the band gap of 0.52 eV, of which a film 500 nm thick on a mirror, with no reflection at its front, absorbs 34.3. With only the radiative loss of a perfect absorber with that gap, a film's efficiency would be 7.6%.", "Where absorption is strong near so narrow a direct gap, a small error in that gap changes the index greatly, even at long wavelengths. So the index, the permittivity and any birefringence may be far off.", "The remaining notes are on the crystal's structure and ground state.", "The magnetic order is undecided, since the lowest states are too close to rank with confidence."]}, "run_times": {"this_property": ["HSE06 single point with band energies (49 atoms, 18 k-points, bands at 7 k-points, spin-polarised): 2.5 min on 32 vCPUs (AMD EPYC).", "PBEsol+U single point, 2 runs (49 atoms, 8 k-points, spin-polarised): 22 to 43 s each on 4 vCPUs.", "PBEsol+U search for the lowest filling of the orbitals (49 atoms, 8 k-points, spin-polarised, light settings): 4.5 min on 16 vCPUs (AMD EPYC).", "HSE06 single point with band energies (49 atoms, 18 k-points, bands at 7 k-points, spin-polarised): 17 min on 32 vCPUs (Intel Xeon).", "r²SCAN+U single point with independent-particle optics (49 atoms, 80 k-points, 369 bands, k·p interpolation between the k-points, spin-polarised): 4.0 min on 16 vCPUs (AMD EPYC).", "r²SCAN+U single point with independent-particle optics (49 atoms, 80 k-points, 1 k-point for the optics, 101 empty bands, spin-polarised): 4.8 min on 16 vCPUs (AMD EPYC).", "Together these used 14 vCPU-hours."]}}